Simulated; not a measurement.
{"formula": "KZnCrF6", "space_group": "P-31c", "property": "phonon spectrum", "method": {"name": "harmonic phonons by finite displacements in r²SCAN+U", "program": "The DFT code for the forces and phonopy 4.13 for the interpolation, with our own scripts for the force constants and sums", "known_error": "In our tests of r²SCAN on magnetic insulators, mostly with a U, the highest optical frequency at Γ, without any longitudinal shift, was typically 1% from the measured one and at worst 35% (17 crystals), and the entropy, which lacks the spins' part, up to 22% too low (4)."}, "notes": ["The force constants are from frozen waves at 4 distinct wavevectors, on a superlattice that is at least 10 Å across.", "The LO–TO splitting is from Born charges and ε∞ found by perturbation theory with PBEsol+U, on the crystal as relaxed in PBEsol+U, with a U of 2.8 eV on Cr, so the longitudinal modes and the highest frequency are less sure than the rest.", "The sums over the modes are given whether or not the crystal survives to each temperature, and leave out anharmonicity, thermal expansion and the spins' part.", "An instability between the calculated wavevectors could be missed, as could a weak one to a uniform strain.", "The Debye temperature is that of a Debye spectrum with the same mean frequency, and can lie far from the usual one, which rests on the sound waves.", "The dispersion's lines are in the reciprocal axes of the conventional cell, and run from Γ up to the wave that doubles the primitive cell. A point with * is interpolated, which is least sure for the lowest branches, and can make a real mode imaginary. At ζ = 0 the longitudinal modes have their shift for that direction.", "The remaining notes are on the crystal's structure and ground state.", "In our tests on five chlorides and bromides, the gap in r²SCAN with a U was up to 1.5 eV too narrow. We have tested no fluoride, whose gap may be several eV too narrow.", "r²SCAN+U can choose the wrong magnetic order, or give one to a crystal that really has none."], "caution": "The crystal's structure or ground state is in some doubt; see the notes after the results.", "values": {"has_imaginary_modes": false, "highest_frequency_cm-1": 588, "optical_frequencies_at_gamma_cm-1": [46, 46, 66, 108, 108, 109, 115, 115, 130, 131, 131, 131, 131, 153, 174, 194, 199, 202, 202, 203, 204, 204, 208, 257, 257, 257, 257, 276, 276, 277, 277, 340, 347, 379, 379, 380, 380, 422, 424, 429, 429, 430, 430, 508, 508, 510, 510, 520, 522, 531, 587], "frequencies_at_zone_boundary_cm-1": {"A": [31, 31, 31, 31, 47, 47, 112, 112, 112, 112, 128, 128, 131, 131, 131, 131, 162, 162, 201, 201, 203, 203, 203, 203, 211, 211, 257, 257, 257, 257, 276, 276, 276, 276, 348, 348, 380, 380, 380, 380, 423, 423, 430, 430, 430, 430, 509, 509, 509, 509, 521, 521, 587, 587], "M": [42, 43, 51, 69, 80, 89, 108, 109, 111, 125, 126, 137, 138, 138, 149, 160, 163, 172, 173, 177, 181, 184, 187, 191, 196, 205, 241, 248, 256, 258, 287, 289, 307, 308, 328, 328, 376, 376, 398, 398, 423, 424, 435, 437, 444, 452, 512, 516, 520, 522, 523, 524, 561, 575], "L": [44, 44, 66, 66, 76, 76, 108, 108, 121, 121, 130, 130, 139, 139, 153, 153, 167, 167, 179, 179, 181, 181, 186, 186, 202, 202, 245, 245, 257, 257, 288, 288, 307, 307, 328, 328, 376, 376, 398, 398, 424, 424, 435, 435, 450, 450, 512, 512, 520, 520, 524, 524, 568, 568]}, "dispersion_cm-1": {"(ζ, 0, 0)": {"ζ = 0": [0, 0, 0, 46, 46, 66, 107, 108, 109, 115, 128, 130, 131, 131, 131, 132, 153, 174, 194, 199, 202, 203, 204, 204, 208, 216, 257, 257, 257, 265, 276, 277, 277, 277, 340, 347, 379, 379, 380, 410, 422, 425, 429, 430, 430, 432, 508, 510, 510, 520, 522, 531, 582, 587], "ζ = 1/4*": [29, 45, 48, 51, 87, 93, 96, 104, 112, 112, 120, 124, 131, 132, 136, 142, 155, 163, 185, 187, 191, 193, 207, 211, 215, 218, 244, 246, 253, 255, 284, 285, 289, 292, 336, 341, 377, 377, 388, 405, 423, 424, 432, 436, 437, 440, 514, 515, 521, 522, 523, 539, 553, 579], "ζ = 1/2": [42, 43, 51, 69, 80, 89, 108, 109, 111, 125, 126, 137, 138, 138, 149, 160, 163, 172, 173, 177, 181, 184, 187, 191, 196, 205, 241, 248, 256, 258, 287, 289, 307, 308, 328, 328, 376, 376, 398, 398, 423, 424, 435, 437, 444, 452, 512, 516, 520, 522, 523, 524, 561, 575]}, "(ζ, ζ, 0)": {"ζ = 0": [0, 0, 0, 46, 46, 66, 107, 108, 109, 115, 128, 130, 131, 131, 131, 132, 153, 174, 194, 199, 202, 203, 204, 204, 208, 216, 257, 257, 257, 265, 276, 277, 277, 277, 340, 347, 379, 379, 380, 410, 422, 425, 429, 430, 430, 432, 508, 510, 510, 520, 522, 531, 582, 587], "ζ = 1/3*": [65, 65, 72, 72, 93, 96, 96, 96, 105, 105, 125, 130, 139, 148, 153, 153, 160, 160, 170, 170, 182, 182, 201, 203, 203, 205, 239, 243, 243, 246, 303, 303, 310, 310, 325, 325, 366, 370, 396, 396, 424, 424, 438, 445, 445, 447, 507, 507, 525, 525, 534, 549, 553, 553], "ζ = 1/2": [42, 43, 51, 69, 80, 89, 108, 109, 111, 125, 126, 137, 138, 138, 149, 160, 163, 172, 173, 177, 181, 184, 187, 191, 196, 205, 241, 248, 256, 258, 287, 289, 307, 308, 328, 328, 376, 376, 398, 398, 423, 424, 435, 437, 444, 452, 512, 516, 520, 522, 523, 524, 561, 575]}, "(0, 0, ζ)": {"ζ = 0": [0, 0, 0, 46, 46, 66, 107, 107, 115, 115, 126, 130, 131, 131, 131, 131, 158, 174, 194, 199, 202, 202, 203, 204, 204, 222, 257, 257, 257, 257, 276, 276, 277, 277, 347, 348, 379, 379, 380, 380, 422, 425, 429, 429, 430, 430, 508, 508, 510, 510, 520, 522, 583, 587], "ζ = 1/4*": [16, 16, 25, 42, 42, 61, 109, 109, 114, 114, 127, 129, 131, 131, 131, 131, 159, 169, 200, 201, 202, 203, 203, 204, 204, 219, 257, 257, 257, 257, 276, 276, 277, 277, 347, 348, 379, 379, 380, 380, 422, 424, 429, 429, 430, 430, 508, 508, 510, 510, 520, 522, 585, 588], "ζ = 1/2": [31, 31, 31, 31, 47, 47, 112, 112, 112, 112, 128, 128, 131, 131, 131, 131, 162, 162, 201, 201, 203, 203, 203, 203, 211, 211, 257, 257, 257, 257, 276, 276, 276, 276, 348, 348, 380, 380, 380, 380, 423, 423, 430, 430, 430, 430, 509, 509, 509, 509, 521, 521, 587, 587]}}, "density_of_states": {"bin_width_cm-1": 40, "percent_of_modes": [1, 7, 10, 13, 12, 6, 8, 7, 4, 7, 9, 3, 4, 8, 3]}, "mean_frequency_cm-1": 273, "mean_frequency_by_element_cm-1": {"K": 128, "Zn": 186, "Cr": 338, "F": 301}, "debye_temperature_of_the_mean_frequency_K": 524, "widest_gap_cm-1": 54, "branch_groups": [{"branches": 26, "range_cm-1": [0, 223], "kinetic_energy_percent": {"F": 52, "K": 23, "Zn": 17}}, {"branches": 4, "range_cm-1": [239, 265], "kinetic_energy_percent": {"F": 70, "Cr": 14, "Zn": 14}}, {"branches": 4, "range_cm-1": [276, 310], "kinetic_energy_percent": {"F": 86}}, {"branches": 2, "range_cm-1": [325, 348], "kinetic_energy_percent": {"F": 86, "Zn": 12}}, {"branches": 4, "range_cm-1": [366, 410], "kinetic_energy_percent": {"F": 84, "Zn": 12}}, {"branches": 6, "range_cm-1": [422, 452], "kinetic_energy_percent": {"F": 98}}, {"branches": 8, "range_cm-1": [506, 588], "kinetic_energy_percent": {"F": 65, "Cr": 34}}], "zero_point_energy_meV_per_atom": 50.8, "vibrational_free_energy_meV_per_atom": {"50 K": 50, "100 K": 48, "200 K": 35, "298 K": 13, "600 K": -94, "1000 K": -292}, "vibrational_entropy_J_per_K_mol_atoms": {"50 K": 2.5, "100 K": 7.6, "200 K": 17.5, "298 K": 25.3, "600 K": 41.2, "1000 K": 53.6}, "isochoric_heat_capacity_J_per_K_mol_atoms": {"50 K": 4.6, "100 K": 10.6, "200 K": 17.9, "298 K": 21.0, "600 K": 23.8, "1000 K": 24.5}, "isochoric_specific_heat_at_298_K_J_per_g_K": 0.7, "mean_on_site_force_constant_N_per_m": {"K": 43, "Zn": 180, "Cr": 466, "F": 126}, "rms_displacement_along_one_axis_at_298_K_Å": {"K": 0.133, "Zn": 0.114, "Cr": 0.106, "F": 0.137}, "rms_displacement_along_one_axis_at_0_K_Å": {"K": 0.062, "Zn": 0.046, "Cr": 0.043, "F": 0.067}, "rms_displacement_by_axis_at_298_K_Å": {"K": {"c": 0.114, "perpendicular to c": 0.142}, "Zn": {"c": 0.137, "perpendicular to c": 0.101}, "Cr": {"c": 0.122, "perpendicular to c": 0.096}, "F": {"c": 0.148, "perpendicular to c": 0.13}}}, "structure": {"cell": {"a": 5.266, "c": 11.407}, "sites": [["K", "2b", 0, 0, 0], ["Zn", "2c", "1/3", "2/3", 0.25], ["Cr", "2d", "2/3", "1/3", 0.25], ["F", "12i", 0.0168, 0.3802, 0.6563]], "relaxed_in": "r²SCAN+U (U = 1 eV on Cr)", "starting_structure": "a calculated one from the Alexandria database"}, "ground_state": {"method": "r²SCAN+U", "program": "dft", "energy_above_hull_meV_per_atom": 3, "magnetic_order": "ferromagnetic", "kind_of_order_is_decided_in_this_method": false}, "notes_on_the_results": {"notes": ["The optical frequencies at Γ are without the shift of the longitudinal modes, which takes none above the highest.", "The zone's boundary is listed only where a wave doubles the cell. The softest mode there has 45% of its kinetic energy on F, 26% on Zn and 20% on Cr, and moves the atoms mostly perpendicular to c.", "The forces are those of its calculated ferromagnetic order at 0 K.", "The remaining notes are on the crystal's structure and ground state.", "The magnetic order is undecided, since the lowest states are too close to rank with confidence."]}, "run_times": {"this_property": ["r²SCAN+U single point (18 atoms, 72 k-points, spin-polarised): 35 s on 4 vCPUs (Intel Xeon).", "r²SCAN+U single point, 47 runs (spin-polarised): from 21 s (18 atoms, 72 k-points) to 1.7 min (36 atoms, 36 k-points) on 16 vCPUs, summing to 40 min.", "PBEsol+U single point, 2 runs (18 atoms, spin-polarised): 12 s (48 k-points) and 26 s (196 k-points) on 4 vCPUs (Intel Xeon).", "PBEsol+U relaxation (18 atoms, 48 k-points, spin-polarised, 4 steps): 7 s on 16 vCPUs (Intel Xeon).", "PBEsol+U single point with band energies, 2 runs (18 atoms, 196 k-points, spin-polarised): 11 s (bands at 31 k-points) and 16 s (bands at 37 k-points) on 16 vCPUs (Intel Xeon).", "PBEsol+U DFPT permittivity and Born charges with their ground state (18 atoms, 48 k-points, further k-points of its own for the field's response, spin-polarised): 37 s on 16 vCPUs (Intel Xeon).", "phonopy, phonon spectrum and thermal properties from given force constants (18 atoms): 6 s on 4 vCPUs (AMD EPYC).", "phonopy, phonon density of states from given force constants (18 atoms): 4 s on 4 vCPUs (AMD EPYC).", "phonopy, phonon dispersion from given force constants (18 atoms): 2 s on 4 vCPUs (AMD EPYC).", "Together these used 11 vCPU-hours."]}}